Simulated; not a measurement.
{"series": "Core levels after adsorption of HfCl4 on Si₀.₅Ge₀.₅(100)", "what_changes": "how the surface is ended", "about": "These values are gathered from the members' own records, and the series may have further members that aren't given here. A pair of members is compared in the methods that have both. The methods disagree on it if two put it in opposite orders, each by more than any stated margin, and it's otherwise too close to tell if one is within that margin. Signs are counted likewise. A percentage is null where the mean size is within the margin. Agreement between methods doesn't show that they're right.", "quantities": [{"quantity": "Hf 4f7/2 binding energy from the clean face's vacuum level, in eV", "methods_and_checks": ["Plane-wave PAW DFT in VASP 6.6.1, as the difference of total energies with and without a core hole, corrected on a surface for the hole's periodic images. Each functional takes the same structure, which r²SCAN+rVV10 in our DFT code relaxed, mostly from a learned potential's proposal. Each element's binding energies are tied to one measured line, so the functionals' agreement on their size shows little, and it's their changes between members that test them. The runs have a frozen core, and on our test molecules r²SCAN's 2p shifts of Al, Si, P and S were on average 6 to 7% larger than all-electron PySCF's, by up to 0.6 eV, and some metals' were off by as large a share or more. A small shift whose initial- and final-state parts nearly cancel can be off by a larger one. A member with unlike atoms of an element gives the sort that its note names. Unless the quantity names an element, that atom can be of another element from one member to the next, as the one that binds comes first. Outside metals each face has its own zero, its vacuum level, so a change of binding energy between faces includes that of their potentials, and spectra wouldn't show it as it stands. Members can differ in their site and coverage, and their own records have the known errors."], "members": [{"member": "bare Si₀.₅Ge₀.₅(100), with buckled dimers (p(2×2))", "note": "4f7/2 of Hf in HfCl4, bonded to 4 Cl, and to 2 Ge of the surface; its own record has a doubt; its sort is unchecked against measurements. Its energy was slow to settle, probably as electrons drifted into a level that the hole pulls down, so every functional's value may include some or all of that transfer.", "r²SCAN": 22.11, "HSE06": 22.11, "PBEsol": 21.65}, {"member": "Si₀.₅Ge₀.₅(100)-(2×1), with one H on each dimer atom", "note": "4f7/2 of Hf in HfCl4, bonded to 4 Cl and H; its own record has a doubt; its sort is unchecked against measurements. Its energy was slow to settle, probably as electrons drifted into a level that the hole pulls down, so every functional's value may include some or all of that transfer.", "HSE06": 22.35, "PBEsol": 21.91}, {"member": "Si₀.₅Ge₀.₅(100), with OH on each dimer's Si and H on its Ge, on alternate sides of the row", "note": "4f7/2 of Hf in HfCl4, bonded to 4 Cl, and to O of the surface; its own record has a doubt; its sort is unchecked against measurements. Its energy was slow to settle, probably as electrons drifted into a level that the hole pulls down, so every functional's value may include some or all of that transfer. Its values, but for PBEsol's, are from a second start, which stops sooner, with less transfer of electrons, and where a transfer is real the first may be the better.", "PBEsol": 21.8}]}, {"quantity": "shift from free HfCl4's Hf bonded to 4 Cl, in eV", "methods_and_checks": ["Plane-wave PAW DFT in VASP 6.6.1, as the difference of total energies with and without a core hole, corrected on a surface for the hole's periodic images. Each functional takes the same structure, which r²SCAN+rVV10 in our DFT code relaxed, mostly from a learned potential's proposal. Each element's binding energies are tied to one measured line, so the functionals' agreement on their size shows little, and it's their changes between members that test them. The runs have a frozen core, and on our test molecules r²SCAN's 2p shifts of Al, Si, P and S were on average 6 to 7% larger than all-electron PySCF's, by up to 0.6 eV, and some metals' were off by as large a share or more. A small shift whose initial- and final-state parts nearly cancel can be off by a larger one. A member with unlike atoms of an element gives the sort that its note names. Unless the quantity names an element, that atom can be of another element from one member to the next, as the one that binds comes first. Outside metals each face has its own zero, its vacuum level, so a change of binding energy between faces includes that of their potentials, and spectra wouldn't show it as it stands. Members can differ in their site and coverage, and their own records have the known errors."], "members": [{"member": "bare Si₀.₅Ge₀.₅(100), with buckled dimers (p(2×2))", "note": "4f7/2 of Hf in HfCl4, bonded to 4 Cl, and to 2 Ge of the surface; counted from free HfCl4's Hf bonded to 4 Cl; its own record has a doubt; its sort is unchecked against measurements. Its energy was slow to settle, probably as electrons drifted into a level that the hole pulls down, so every functional's value may include some or all of that transfer.", "r²SCAN": -2.16, "HSE06": -2.16, "PBEsol": -2.24}, {"member": "Si₀.₅Ge₀.₅(100)-(2×1), with one H on each dimer atom", "note": "4f7/2 of Hf in HfCl4, bonded to 4 Cl and H; counted from free HfCl4's Hf bonded to 4 Cl; its own record has a doubt; its sort is unchecked against measurements. Its energy was slow to settle, probably as electrons drifted into a level that the hole pulls down, so every functional's value may include some or all of that transfer.", "HSE06": -1.92, "PBEsol": -1.98}, {"member": "Si₀.₅Ge₀.₅(100), with OH on each dimer's Si and H on its Ge, on alternate sides of the row", "note": "4f7/2 of Hf in HfCl4, bonded to 4 Cl, and to O of the surface; counted from free HfCl4's Hf bonded to 4 Cl; its own record has a doubt; its sort is unchecked against measurements. Its energy was slow to settle, probably as electrons drifted into a level that the hole pulls down, so every functional's value may include some or all of that transfer. Its values, but for PBEsol's, are from a second start, which stops sooner, with less transfer of electrons, and where a transfer is real the first may be the better.", "r²SCAN": -1.99, "HSE06": -1.99, "PBEsol": -2.08}]}, {"quantity": "Cl 2p3/2 binding energy from the clean face's vacuum level, in eV", "methods_and_checks": ["Plane-wave PAW DFT in VASP 6.6.1, as the difference of total energies with and without a core hole, corrected on a surface for the hole's periodic images. Each functional takes the same structure, which r²SCAN+rVV10 in our DFT code relaxed, mostly from a learned potential's proposal. Each element's binding energies are tied to one measured line, so the functionals' agreement on their size shows little, and it's their changes between members that test them. The runs have a frozen core, and on our test molecules r²SCAN's 2p shifts of Al, Si, P and S were on average 6 to 7% larger than all-electron PySCF's, by up to 0.6 eV, and some metals' were off by as large a share or more. A small shift whose initial- and final-state parts nearly cancel can be off by a larger one. A member with unlike atoms of an element gives the sort that its note names. Unless the quantity names an element, that atom can be of another element from one member to the next, as the one that binds comes first. Outside metals each face has its own zero, its vacuum level, so a change of binding energy between faces includes that of their potentials, and spectra wouldn't show it as it stands. Members can differ in their site and coverage, and their own records have the known errors."], "members": [{"member": "bare Si₀.₅Ge₀.₅(100), with buckled dimers (p(2×2))", "note": "2p3/2 of Cl in HfCl4, bonded to Hf, and to Si of the surface; its sort is unchecked against measurements", "r²SCAN": 204.74, "HSE06": 204.69, "PBEsol": 204.63}, {"member": "Si₀.₅Ge₀.₅(100)-(2×1), with one H on each dimer atom", "note": "2p3/2 of Cl in HfCl4, bonded to Hf; its sort is unchecked against measurements", "r²SCAN": 204.3, "HSE06": 204.32, "PBEsol": 204.28}, {"member": "Si₀.₅Ge₀.₅(100), with OH on each dimer's Si and H on its Ge, on alternate sides of the row", "note": "2p3/2 of Cl in HfCl4, bonded to Hf; its sort is unchecked against measurements", "r²SCAN": 204.09, "HSE06": 204.12, "PBEsol": 204.07}], "agreement": {"margin": 0.1, "all methods": {"on_each_member's_sign": {"agree": 3, "disagree": 0}, "on_each_pair's_order": {"agree": 3, "disagree": 0}}, "HSE06 against r²SCAN": {"on_each_member's_sign": {"agree": 3, "disagree": 0}, "on_each_pair's_order": {"agree": 3, "disagree": 0}, "mean_difference": 0.0, "mean_absolute_difference_as_percent_of_the_mean_size": 0.0, "mean_absolute_difference_in_changes_between_members_as_percent_of_their_mean_size": 12.3}, "PBEsol against r²SCAN": {"on_each_member's_sign": {"agree": 3, "disagree": 0}, "on_each_pair's_order": {"agree": 3, "disagree": 0}, "mean_difference": -0.05, "mean_absolute_difference_as_percent_of_the_mean_size": 0.0, "mean_absolute_difference_in_changes_between_members_as_percent_of_their_mean_size": 13.8}}}, {"quantity": "shift from free HfCl4's Cl bonded to Hf, in eV", "methods_and_checks": ["Plane-wave PAW DFT in VASP 6.6.1, as the difference of total energies with and without a core hole, corrected on a surface for the hole's periodic images. Each functional takes the same structure, which r²SCAN+rVV10 in our DFT code relaxed, mostly from a learned potential's proposal. Each element's binding energies are tied to one measured line, so the functionals' agreement on their size shows little, and it's their changes between members that test them. The runs have a frozen core, and on our test molecules r²SCAN's 2p shifts of Al, Si, P and S were on average 6 to 7% larger than all-electron PySCF's, by up to 0.6 eV, and some metals' were off by as large a share or more. A small shift whose initial- and final-state parts nearly cancel can be off by a larger one. A member with unlike atoms of an element gives the sort that its note names. Unless the quantity names an element, that atom can be of another element from one member to the next, as the one that binds comes first. Outside metals each face has its own zero, its vacuum level, so a change of binding energy between faces includes that of their potentials, and spectra wouldn't show it as it stands. Members can differ in their site and coverage, and their own records have the known errors."], "members": [{"member": "bare Si₀.₅Ge₀.₅(100), with buckled dimers (p(2×2))", "note": "2p3/2 of Cl in HfCl4, bonded to Hf, and to Si of the surface; counted from free HfCl4's Cl bonded to Hf; its sort is unchecked against measurements", "r²SCAN": -1.39, "HSE06": -1.46, "PBEsol": -1.51}, {"member": "Si₀.₅Ge₀.₅(100)-(2×1), with one H on each dimer atom", "note": "2p3/2 of Cl in HfCl4, bonded to Hf; counted from free HfCl4's Cl bonded to Hf; its sort is unchecked against measurements", "r²SCAN": -1.83, "HSE06": -1.83, "PBEsol": -1.86}, {"member": "Si₀.₅Ge₀.₅(100), with OH on each dimer's Si and H on its Ge, on alternate sides of the row", "note": "2p3/2 of Cl in HfCl4, bonded to Hf; counted from free HfCl4's Cl bonded to Hf; its sort is unchecked against measurements", "r²SCAN": -2.04, "HSE06": -2.03, "PBEsol": -2.07}], "agreement": {"margin": 0.1, "all methods": {"on_each_member's_sign": {"agree": 3, "disagree": 0}, "on_each_pair's_order": {"agree": 3, "disagree": 0}}, "HSE06 against r²SCAN": {"on_each_member's_sign": {"agree": 3, "disagree": 0}, "on_each_pair's_order": {"agree": 3, "disagree": 0}, "mean_difference": -0.02, "mean_absolute_difference_as_percent_of_the_mean_size": 1.5, "mean_absolute_difference_in_changes_between_members_as_percent_of_their_mean_size": 12.3}, "PBEsol against r²SCAN": {"on_each_member's_sign": {"agree": 3, "disagree": 0}, "on_each_pair's_order": {"agree": 3, "disagree": 0}, "mean_difference": -0.06, "mean_absolute_difference_as_percent_of_the_mean_size": 3.4, "mean_absolute_difference_in_changes_between_members_as_percent_of_their_mean_size": 13.8}}}]}